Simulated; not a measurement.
{"formula": "C7H6ClNO4S", "space_group": "P-1", "property": "relaxed structure and formation energy", "method": {"name": "r²SCAN+rVV10", "program": "dft", "known_error": "On molecular and organic crystals with hydrogen in our tests, none with a Hubbard U, it put 14 formation energies 0.1 eV per atom below their measured enthalpies, and made volumes 5% too small, on average. Its competing phases and elements may have used any of our builds. Put on one zero, their energies agreed within 0.13 meV per atom in nine of ten, but about one magnetic run in fifty ended in another state."}, "notes": ["The hull is built from a list of measured and predicted phases of these elements, in the same method. Most of those were relaxed by a learned potential and then loosely by DFT, which in a few left the potential's cell as it was.", "The formation energy leaves out zero-point energy, which matters with so much hydrogen.", "The cohesive energy is relative to free atoms, and not to free molecules.", "An organic compound can lie far above the hull and still keep, since its bonds change only over high barriers.", "The groups are judged by their atoms' distances, and leave out bonds to metals.", "A label such as C1 counts that element's sites, in the structure's order.", "The formation energy is relative to graphite, H₂ molecules, O₂ molecules, N₂ molecules, orthorhombic S₈ and Cl₂ molecules.", "Our list of phases has no other structure of this formula, so none was compared.", "In a crystal of molecules, the gap in r²SCAN+rVV10 was typically 35 to 45% narrower than by G₀W₀ in our tests."], "values": {"formation_energy_eV_per_atom": -0.242, "energy_above_hull_meV_per_atom": 441, "cohesive_energy_eV_per_atom": 4.67, "band_gap_eV": 2.92, "gap_is_direct": false, "least_direct_gap_eV": 2.97, "density_g_per_cm3": 1.84, "volume_Å3_per_atom": 10.66, "magnetic_order": "none", "covalent_groups_of_non_metals_per_formula_unit": {"C7H6ClNO4S": 1}, "dimensions_of_bonding": 0, "is_polar": false, "nearest_neighbours_Å": {"C–H": 1.08, "O–N": 1.23, "C–C": 1.38, "O–S": 1.45, "C–Cl": 1.71}, "neighbours": {"C1, C3 and C5": "1 H at 1.08 Å and 2 C at 1.38 to 1.39 Å (C–C–C 119 to 121°)", "C2": "2 C at 1.39 and 1.40 Å and 1 N at 1.46 Å", "C4": "2 C at 1.38 and 1.39 Å (121° apart) and 1 S at 1.77 Å", "C6": "2 C at 1.39 and 1.40 Å (119° apart) and 1 Cl at 1.71 Å", "C7": "3 H at 1.09 Å and 1 S at 1.76 Å", "H1, H2, H3, H4, H5 and H6": "1 C at 1.08 to 1.09 Å", "O1 and O2": "1 N at 1.23 Å", "O3 and O4": "1 S at 1.45 Å", "N": "2 O at 1.23 Å (124° apart) and 1 C at 1.46 Å", "S": "2 O at 1.45 Å (119° apart) and 2 C at 1.76 and 1.77 Å", "Cl": "1 C at 1.71 Å"}, "lowest_mixture_of_other_formulas": [{"formula": "NH4Cl", "space_group": "P-43m", "share_of_atoms": 0.3, "formation_energy_eV_per_atom": -0.706, "structure_is_from": "the Materials Project"}, {"formula": "C", "share_of_atoms": 0.275}, {"formula": "CO2", "space_group": "Pa-3", "share_of_atoms": 0.225, "formation_energy_eV_per_atom": -1.384, "structure_is_from": "the Materials Project"}, {"formula": "H2O", "space_group": "R-3", "share_of_atoms": 0.15, "formation_energy_eV_per_atom": -1.067, "structure_is_from": "the Materials Project"}, {"formula": "S", "share_of_atoms": 0.05}], "energy_above_that_mixture_meV_per_atom": 441}, "measured": ["Measured at 298 K: a = 6.975 Å, b = 8.231 Å, c = 8.789 Å, α = 89.30°, β = 79.27° and γ = 67.02° (Zhang et al., Acta Crystallographica E, 2006; COD 2211587). The relaxed volume is 6.4% smaller. In the measured cell, the relaxed fractional coordinates put every atom but H within 0.12 Å of its measured place, and every H within 0.24 Å. A measured place of H is often rough, above all where it was found with X-rays, which hardly see H and put it too near the atom that it is bonded to.", "Measured: volume 11.39 Å³/atom (298 K, diffraction)."], "structure": {"cell": {"a": 6.814, "b": 8.124, "c": 8.625, "alpha": 89.23, "beta": 80.8, "gamma": 65}, "sites": [["C", "2i", 0.0152, 0.1106, 0.1626], ["C", "2i", 0.0443, 0.4349, 0.2174], ["C", "2i", 0.1274, 0.5955, 0.6982], ["C", "2i", 0.1432, 0.7558, 0.729], ["C", "2i", 0.1852, 0.1423, 0.0783], ["C", "2i", 0.1998, 0.3058, 0.1015], ["C", "2i", 0.3293, 0.8521, 0.4465], ["H", "2i", -0.0048, 1.0168, 0.8562], ["H", "2i", 0.1876, 0.984, 0.4579], ["H", "2i", 0.2461, 0.4934, 0.6102], ["H", "2i", 0.3058, 0.0419, -0.01], ["H", "2i", 0.3031, 0.7488, 0.3851], ["H", "2i", 0.4751, 0.8667, 0.3877], ["O", "2i", 0.047, 0.3169, 0.6142], ["O", "2i", 0.1435, 0.6703, 0.1563], ["O", "2i", 0.3852, 0.9331, 0.7228], ["O", "2i", 0.4371, 0.3922, 0.3765], ["N", "2i", 0.0483, 0.6079, 0.2558], ["S", "2i", 0.3778, 0.7847, 0.6369], ["Cl", "2i", 0.4136, 0.3325, 0.9878]], "relaxed_in": "r²SCAN+rVV10", "before_relaxation": {"source": "a measured one from the Crystallography Open Database", "space_group": "P-1", "cell": {"a": 6.975, "b": 8.231, "c": 8.789, "alpha": 89.3, "beta": 79.27, "gamma": 67.02}, "sites": [["C", "2i", 0.0101, 0.1124, 0.1671], ["C", "2i", 0.0447, 0.4295, 0.2148], ["C", "2i", 0.127, 0.5988, 0.7022], ["C", "2i", 0.1449, 0.7567, 0.7294], ["C", "2i", 0.18, 0.1422, 0.0844], ["C", "2i", 0.1978, 0.3021, 0.1045], ["C", "2i", 0.3293, 0.8489, 0.4492], ["H", "2i", 0.0002, 0.9955, 0.8466], ["H", "2i", 0.2066, 0.9579, 0.4576], ["H", "2i", 0.2289, 0.513, 0.6293], ["H", "2i", 0.2839, 0.0541, 0.0143], ["H", "2i", 0.3057, 0.758, 0.398], ["H", "2i", 0.4508, 0.8643, 0.3901], ["O", "2i", 0.0328, 0.3275, 0.6222], ["O", "2i", 0.1422, 0.6632, 0.1476], ["O", "2i", 0.3826, 0.9343, 0.7169], ["O", "2i", 0.4489, 0.3799, 0.379], ["N", "2i", 0.0534, 0.6006, 0.2483], ["S", "2i", 0.3747, 0.7879, 0.6349], ["Cl", "2i", 0.4115, 0.3291, 0.9919]]}}, "notes_on_the_results": {"notes": ["DFT reaches this structure both by itself and after a learned potential has taken the relaxation's first steps. No distortion of lower symmetry was looked for, except any that an order of spins or orbitals brings, so the crystal may be unstable against one.", "Its volume ends 6% smaller than in the measured structure from which it began. The calculation leaves out thermal and zero-point expansion.", "The strongest bonds, judged by their lengths, form separate C₇H₆O₄NSCl groups, and the shortest contact between those is H–O at 2.18 Å. Between atoms other than H it is O–N at 2.84 Å.", "No moments survive from a start with parallel spins.", "The band gap is indirect, from the zone-boundary point k = (0, 0.5, 0) to the zone-boundary point k = (0.5, 0.5, 0.5). The least direct gap lies at the zone-boundary point k = (0, 0.5, −0.5). Here k is in the reciprocal axes of the conventional cell."]}, "run_times": {"relaxation_and_ground_state": ["The learned potential PET-MAD, first guess at the structure, which DFT may not use (40 atoms): 26 s on 4 vCPUs (AMD EPYC).", "r²SCAN+rVV10 single point, 2 runs (40 atoms, 24 k-points, spin-polarised): 10 to 23 s each on 16 vCPUs (AMD EPYC).", "r²SCAN+rVV10 relaxation, 4 runs (40 atoms): from 12 s (18 k-points, 4 steps) to 23 s (24 k-points, 14 steps) on 16 vCPUs (AMD EPYC), summing to 74 s.", "r²SCAN+rVV10 single point with band energies, 3 runs (40 atoms, 24 k-points): from 8 s (bands at 15 k-points) to 21 s (bands at 117 k-points) on 16 vCPUs (AMD EPYC), summing to 43 s.", "Together these used 42 vCPU-minutes."]}}